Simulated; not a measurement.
{"formula": "Zn3Ti2O7", "space_group": "Cmc2_1", "property": "electronic permittivity and Born charges", "method": {"name": "HSE06 perturbation theory, with the ions held, on the structure from r²SCAN", "program": "dft", "known_error": "In our tests of HSE06 on 19 crystals without moments, the electronic permittivity was typically 2% from the measured one, and at worst 35% too low."}, "notes": ["The indices and the reflectance, at normal incidence, hold well below the gap and above the vibrations, and the polarisability is by Clausius and Mossotti's relation. A single permittivity is a mean over directions, and the single index and the reflectance follow from the mean electronic permittivity. The principal indices are listed lowest first, and the birefringence is their spread.", "Tensors have x along a and y in the plane of a and b, and a Born tensor is that of the atom at its site's listed position, with a row for each direction of the field. An element's sites are numbered in the structure's order.", "The structure's stability wasn't tested in HSE06.", "The remaining notes are on the crystal's structure and ground state.", "The gap in r²SCAN is typically 20 to 30% too narrow, by our tests."], "caution": "Some of these results are doubtful; see the notes after them.", "values": {"electronic_permittivity": 5.1, "refractive_index": 2.26, "principal_refractive_indices": [2.235, 2.269, 2.271], "birefringence": 0.035, "reflectance_below_the_gap": 0.149, "electronic_polarisability_Å3_per_formula_unit": 16.8, "electronic_permittivity_tensor": [[5.0, 0, 0], [0, 5.15, 0], [0, 0, 5.16]], "born_charges_e": [{"site": "Zn1", "mean": 2.38, "tensor": [[2.31, 0, 0], [0, 2.44, 0.25], [0, 0.19, 2.4]]}, {"site": "Zn2", "mean": 2.39, "tensor": [[2.63, -0.23, -0.18], [-0.05, 2.23, 0.01], [0.08, 0.21, 2.31]]}, {"site": "Ti", "mean": 5.98, "tensor": [[5.52, 0.37, -0.46], [-0.68, 6.24, -0.8], [-0.3, 0.24, 6.19]]}, {"site": "O1", "mean": -2.74, "tensor": [[-4.23, 0, 0], [0, -2.15, 0.04], [0, -0.25, -1.82]]}, {"site": "O2", "mean": -2.81, "tensor": [[-1.88, -0.27, -0.07], [-0.2, -3.37, 1.19], [-0.07, 1.31, -3.18]]}, {"site": "O3", "mean": -2.89, "tensor": [[-1.81, 0, -0.33], [0.03, -3.28, 1.37], [-0.33, 1.4, -3.57]]}, {"site": "O4", "mean": -2.5, "tensor": [[-3.49, -0.27, 0.27], [-0.18, -1.97, 0.05], [0.3, -0.16, -2.04]]}]}, "structure": {"cell": {"a": 18.09, "b": 5.168, "c": 5.225}, "sites": [["Zn", "4a", 0, 0.2442, 0], ["Zn", "8b", 0.1991, 0.2717, 0.0772], ["Ti", "8b", 0.1037, 0.2527, 0.5421], ["O", "4a", 0, 0.1319, 0.5875], ["O", "8b", 0.0779, 0.4283, 0.2042], ["O", "8b", 0.1299, 0.0777, 0.8441], ["O", "8b", 0.2046, 0.3588, 0.4567]], "relaxed_in": "r²SCAN", "starting_structure": "a calculated one from the Alexandria database"}, "ground_state": {"method": "r²SCAN", "program": "dft", "energy_above_hull_meV_per_atom": 68, "magnetic_order": "none"}, "notes_on_the_results": {"notes": ["Those differ slightly, which adds to the error of any difference between the runs, and can by itself fail a check.", "The field's k-mesh was a little too coarse. So HSE06's response is corrected by two thirds of the change that r²SCAN shows from that mesh to a converged one, since HSE06's electronic permittivity changed by about that share in our tests. Uncorrected, the mean electronic permittivity is 5.05."]}, "run_times": {"this_property": ["HSE06 single point (24 atoms, 15 k-points): 15 s on 16 vCPUs (AMD EPYC).", "HSE06 DFPT permittivity and Born charges with their ground state (24 atoms, 15 k-points): 6.4 min on 16 vCPUs (AMD EPYC).", "r²SCAN DFPT permittivity and Born charges with their ground state (24 atoms, 15 k-points): 61 s on 16 vCPUs (AMD EPYC).", "r²SCAN DFPT permittivity and Born charges with their ground state (24 atoms, 36 k-points, further k-points of its own for the field's response): 17 s on 16 vCPUs (AMD EPYC).", "Together these used 2.1 vCPU-hours."]}}